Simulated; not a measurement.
{"formula": "Pt2Ag3Zn4", "space_group": "C2/m", "property": "electric field gradients and quadrupole couplings", "method": {"name": "r²SCAN", "program": "dft", "known_error": "These runs use's own PAW data, which differ from the ground state's."}, "notes": ["The gradients are for atoms at rest. Vzz is the tensor's principal value of largest size. A coupling is the size of eQVzz/h, for the isotope's tabulated quadrupole moment Q (Stone, IAEA, INDC(NDS)-0833, 2021). A site's number counts its element's sites in the structure's order.", "Spin–orbit coupling is left out, which can move the gradients at and beside Pt. In our tests it moved some heavy elements' by next to nothing, and Bi's in Bi₂Se₃ by over half.", "We haven't compared a gradient at Pt with measurement, so the known error doesn't cover it."], "caution": "Some of these results are doubtful; see the notes after them.", "values": {"sites": {"Pt": {"Vzz_1e21_V_per_m2": 6.58, "asymmetry": 0.47, "Vzz_axis": "at 41° to its shortest bond (to Zn)"}, "Ag1": {"Vzz_1e21_V_per_m2": 7.79, "asymmetry": 0.03}, "Ag2": {"Vzz_1e21_V_per_m2": -3.34, "asymmetry": 0.92}, "Zn1": {"Vzz_1e21_V_per_m2": 3.37, "asymmetry": 0.16, "isotope": "67Zn", "quadrupole_coupling_size_MHz": 9.95, "highest_NQR_line_MHz": 2.97}, "Zn2": {"Vzz_1e21_V_per_m2": -2.03, "asymmetry": 0.09, "isotope": "67Zn", "quadrupole_coupling_size_MHz": 5.98, "highest_NQR_line_MHz": 1.79}}}, "structure": {"cell": {"a": 8.088, "b": 4.087, "c": 8.327, "beta": 99.52}, "sites": [["Pt", "4i", 0.3359, 0, 0.7883], ["Ag", "2a", 0, 0, 0], ["Ag", "4i", 0.3335, 0, 0.4315], ["Zn", "4i", 0.0016, 0, 0.3258], ["Zn", "4i", 0.3327, 0, 0.1094]], "relaxed_in": "r²SCAN", "starting_structure": "a calculated one from the Alexandria database"}, "ground_state": {"method": "r²SCAN", "program": "dft", "energy_above_hull_meV_per_atom": 63, "magnetic_order": "none"}, "notes_on_the_results": {"notes": ["At Pt, a coarser mesh of k-points changes the gradient by 8%.", "By Löwdin's projections in the DFT code, Pt's d orbitals hold 9.39 electrons, and dxy + dx²−y² − (dxz + dyz)/2 − dz² is +0.01, with z along the axis of Vzz. These counts move charge from anions to cations, so they compare only between sites with like neighbours, and to about 0.03 electron. A positive imbalance makes Vzz more positive, but uneven p orbitals, which aren't counted, often outweigh it.", "The gradient at Pt is what is left of large parts that cancel.", "At Ag1, Ag2, Zn1 and Zn2, a coarser mesh of k-points may change the gradient by up to a quarter, or by 0.04 × 10²¹ V/m² where it is small.", "Where the asymmetry is near 1, Vzz's sign and axis say little."]}, "run_times": {"this_property": ["r²SCAN single point with electric field gradients (9 atoms, 3,000 k-points): 75 s on 16 vCPUs (Intel Xeon).", "r²SCAN single point with electric field gradients on a coarser k-mesh as a check (9 atoms, 1,440 k-points): 2.8 min on 4 vCPUs (Intel Xeon).", "r²SCAN single point (9 atoms, 648 k-points): 17 s on 16 vCPUs (AMD EPYC).", "Together these used 36 vCPU-minutes."]}}